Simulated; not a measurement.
{"formula": "PtSn", "space_group": "P6_3/mmc", "property": "phonon-limited electrical resistivity", "method": {"name": "Harmonic phonons and their coupling to the electrons by linear response in r²SCAN, without spin–orbit coupling, and then the Boltzmann equation, whose result our own script scales to the converged plasma energy", "program": "dft", "known_error": "In our tests it gave 0.35 to 1.6 times the measured resistivities of 37 compounds, and typically 0.85 times."}, "notes": ["The mesh of phonons stands for a supercell 12 Å wide. The electrons' smearing of 0.4 eV, with which the phonons were calculated, can hide a weak charge-density wave. For the sums over the Fermi surface, the phonons and their coupling were interpolated onto a much denser mesh.", "The resistivity that is given without an axis is the inverse of the conductivity's mean over directions, the mean free path is a mean too, and the plasma energy a root mean square.", "The wire is a square one along the best of three directions at right angles, whose walls scatter every electron diffusely. Wires in other directions may differ: in our two tests on cubic metals, they gave up to 7% more in NiAl, and about twice as much in ReO₃.", "Spin–orbit coupling is left out, which may matter with Pt.", "In our tests on 20 superconductors, λ in r²SCAN was typically 1.5 times the value inferred from experiment."], "caution": "Some of these results are doubtful; see the notes after them.", "structure": {"cell": {"a": 4.137, "c": 5.475}, "sites": [["Pt", "2a", 0, 0, 0], ["Sn", "2c", "1/3", "2/3", 0.25]], "relaxed_in": "r²SCAN", "starting_structure": "a measured one from the Crystallography Open Database"}, "values": {"resistivity_300K_microohm_cm": 7.6, "resistivity_by_axis_300K_microohm_cm": {"a": 6.2, "c": 14}, "resistivity_rise_300K_percent_per_K": 0.35, "resistivity_77K_microohm_cm": 1.6, "resistivity_of_8nm_wire_along_best_of_three_axes_300K_microohm_cm": 16, "current_weighted_mean_free_path_300K_nm": 14, "drude_lifetime_300K_fs": 12, "electronic_thermal_conductivity_by_wiedemann_franz_300K_W_per_m_K": 96, "plasma_energy_eV": 7.4, "plasma_energy_by_axis_eV": {"a": 8.1, "c": 5.9}, "root_mean_square_fermi_speed_1e6_m_per_s": 1.12, "states_of_both_spins_at_fermi_level_per_eV_per_atom": 0.34, "electron_phonon_coupling_lambda": 0.37, "transport_electron_phonon_coupling": 0.36, "phonon_energy_below_which_half_of_the_transport_coupling_lies_meV": 8.7, "phonon_energy_below_which_half_of_the_resistivity_at_77K_lies_meV": 8.4}, "ground_state": {"method": "r²SCAN", "program": "dft", "energy_above_hull_meV_per_atom": 0, "magnetic_order": "none"}, "notes_on_the_results": {"notes": ["In μΩ cm, the resistivity is 1207 times the transport coupling, λ_tr, over the square of the plasma energy in eV, times 0.98 for how fully 300 K excites the phonons, and times 0.98 for the rest: the current favours the states that scatter least, and the bands change within kT of the Fermi level. The rise with temperature and the value at 77 K are by Ziman's formula, which at 77 K lay 10 to 80% above the full Boltzmann equation in our tests.", "The mean free path isn't scaled to the converged plasma energy, and its convergence with the mesh for the Fermi surface wasn't checked. With an eighth of the points on the mesh for the Fermi surface, the resistivity comes out 2% higher, and changes by up to 3% along single directions, and the wire's differs by 5%. The full mesh's density of states is within 3% of the converged one. The phonons' own mesh wasn't refined. The phonons were calculated directly at none of the wavevectors that would double the primitive cell, so an instability there could be missed."]}, "run_times": {"this_property": ["r²SCAN single point (4 atoms, 180 k-points): 3 s on 4 vCPUs (Intel Xeon 6975P-C).", "r²SCAN relaxation, 2 runs (4 atoms, 3 steps): 5 s (567 k-points) and 11 s (3,072 k-points) on 4 vCPUs (AMD EPYC).", "r²SCAN DFPT electron–phonon coupling with its ground state, Boltzmann resistivity and Eliashberg equations (4 atoms, 9×9×9 k-mesh, 3×3×3 q-mesh, 20×20×20 fine k- and q-mesh): 47 min on 16 vCPUs (Intel Xeon).", "Together these used 13 vCPU-hours."]}}